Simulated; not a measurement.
{"formula": "PbLuCuSeS2", "space_group": "Cmcm", "property": "orbital make-up of the electronic states", "method": {"name": "r²SCAN, with Löwdin's projections of the states", "program": "our DFT code", "known_error": "In our tests on 61 crystals, our DFT code and VASP agreed within 0.05 eV on a centre and 1 point on a share nine times in ten, but another choice of orbitals often changes a share by 10 to 60% of itself, and typically moves a centre by 0.1 eV, or by 0.3 for an early metal's d and 0.7 for a metal's p."}, "notes": ["Our DFT code projects the states on free atoms' orbitals, made orthogonal by Löwdin's method, and our own script averages over energy, so counts and shares are approximate.", "A shell's centre is the mean energy of the middle 80% of its filled states, over all its element's atoms, and its marks are the means around their 10% and 90% points. Its count includes its share of the bonds, so a formally empty shell has one too.", "Energies are from the valence-band top, and states are counted down to −12 eV, or −17 for Pb 6s, Pb 6p, Lu 5d, Se 4p and S 3p. A shell may have gaps between its marks, so its centre is a mean and needn't be a level. Weight in a distant band can pull a mark far out, and the centre too.", "The shares of the highest filled and the lowest empty state are means over any states that are degenerate with them. Those within 0.3 eV can differ, since a flatter band nearby can outweigh that state.", "The rest of the states lies in shells that aren't named, such as most elements' outer s, or in no orbital, as between the atoms. Most metals' empty p shells aren't projected on, so their neighbours' counts and shares take in part of that weight.", "The d shell of Lu is wide enough to take in part of the neighbours' states, so its weight in the filled states can be too high.", "r²SCAN puts Lu's filled 4f levels too high, so their centre is too shallow.", "These states are calculated without spin–orbit coupling, which would split Lu 4f, Pb 6p and Se 4p.", "The remaining notes are on the crystal's structure and ground state.", "r²SCAN puts Cu's and Ag's filled d levels too high, so such a compound's gap is typically 0.6 to 1.1 eV too narrow, and can close.", "With spin–orbit coupling a gap in r²SCAN is usually too narrow, so it needn't be nearer the real one than the gap without."], "structure": {"cell": {"a": 3.905, "b": 13.181, "c": 10.358}, "sites": [["Pb", "4c", 0, 0.2346, 0.25], ["Lu", "4a", 0, 0, 0], ["Cu", "4c", 0, 0.5341, 0.25], ["Se", "4c", 0, 0.9165, 0.25], ["S", "8f", 0, 0.3689, 0.5661]], "relaxed_in": "r²SCAN", "starting_structure": "a calculated one from the Open Quantum Materials Database"}, "values": {"filled_shells": {"Pb 6s": {"electrons_per_atom": 2.0, "centre_eV": -7.7, "lower_mark_eV": -9.3, "upper_mark_eV": -2.5}, "Pb 6p": {"electrons_per_atom": 1.4, "centre_eV": null, "lower_mark_eV": null, "upper_mark_eV": -1.4}, "Lu 5d": {"electrons_per_atom": 2.0, "centre_eV": null, "lower_mark_eV": null, "upper_mark_eV": -1.1}, "Lu 4f": {"electrons_per_atom": 14.0, "centre_eV": -4.74, "lower_mark_eV": -4.8, "upper_mark_eV": -4.6}, "Cu 3d": {"electrons_per_atom": 9.7, "centre_eV": -2.07, "lower_mark_eV": -3.6, "upper_mark_eV": -0.7}, "Se 4p": {"electrons_per_atom": 4.7, "centre_eV": -3.01, "lower_mark_eV": -5.0, "upper_mark_eV": -0.6}, "S 3p": {"electrons_per_atom": 4.8, "centre_eV": -3.01, "lower_mark_eV": -4.8, "upper_mark_eV": -0.9}}, "shares_within_0.3_eV_of_the_valence_band_top_percent": {"Se 4p": 34, "Cu 3d": 34, "S 3p": 23, "Pb 6p": 2, "Pb 6s": 2, "Lu 5d": 2, "the rest": 2}, "shares_within_0.3_eV_of_the_conduction_band_bottom_percent": {"Pb 6p": 48, "Lu 5d": 26, "S 3p": 8, "Cu 3d": 3, "Se 4p": 2, "the rest": 12}, "shares_of_the_highest_filled_state_percent": {"Se 4p": 47, "Cu 3d": 31, "S 3p": 20, "Pb 6p": 1, "the rest": 1}, "shares_of_the_lowest_empty_state_percent": {"Pb 6p": 47, "Lu 5d": 30, "S 3p": 6, "Cu 3d": 2, "Se 4p": 1, "the rest": 13}}, "ground_state": {"method": "r²SCAN", "program": "our DFT code", "energy_above_hull_meV_per_atom": 48, "magnetic_order": "none"}, "notes_on_the_results": {"notes": ["Part of Pb 6p lies far down, among the s bands, which pull its lower mark down to −12.9 eV, and can pull its centre too, which comes out at −4.71 eV, so neither is given as a value.", "Part of Lu 5d lies far down, among the s bands, which pull its lower mark down to −12.9 eV, and can pull its centre too, which comes out at −4.44 eV, so neither is given as a value."]}, "run_times": {"this_property": ["Our DFT code, r²SCAN single point with density of states (12 atoms, 147 k-points, 1,350-point k-mesh for the density of states): 62 s on 16 vCPUs (Intel Xeon)."]}}